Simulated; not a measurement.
{"formula": "Sr6AsN2I3", "space_group": "C2/m", "property": "electric field gradients and quadrupole couplings", "method": {"name": "r²SCAN+rVV10", "program": "dft", "known_error": "In our tests on 74 crystals, 83 quadrupole couplings of various elements lay typically 10% from the measured ones, and within 25% four times in five, though small ones can be far off."}, "notes": ["The gradients are for atoms at rest. Vzz is the tensor's principal value of largest size. A coupling is the size of eQVzz/h, for the isotope's tabulated quadrupole moment Q (Stone, IAEA, INDC(NDS)-0833, 2021). A site's number counts its element's sites in the structure's order.", "Spin–orbit coupling is left out, which can move the gradients at and beside I. In our tests it moved some heavy elements' by next to nothing, and Bi's in Bi₂Se₃ by over half.", "The remaining notes are on the crystal's structure and ground state.", "The gap in r²SCAN+rVV10 is typically 20 to 30% too narrow, by our tests."], "caution": "Some of these results are doubtful; see the notes after them.", "structure": {"cell": {"a": 7.232, "b": 12.523, "c": 8.145, "beta": 107.28}, "sites": [["Sr", "4i", 0.3093, 0, 0.823], ["Sr", "8j", 0.244, 0.1845, 0.179], ["As", "2a", 0, 0, 0], ["N", "4g", 0, 0.3331, 0], ["I", "2d", 0, 0.5, 0.5], ["I", "4h", 0, 0.1604, 0.5]], "relaxed_in": "r²SCAN+rVV10", "starting_structure": "a calculated one from the Alexandria database"}, "values": {"sites": {"Sr1": {"Vzz_1e21_V_per_m2": 3.82, "asymmetry": 0.8, "isotope": "87Sr", "quadrupole_coupling_size_MHz": 28.2, "highest_NQR_line_MHz": 4.44}, "Sr2": {"Vzz_1e21_V_per_m2": 3.75, "asymmetry": 0.79, "isotope": "87Sr", "quadrupole_coupling_size_MHz": 27.7, "highest_NQR_line_MHz": 4.37}, "As": {"Vzz_1e21_V_per_m2": 3.47, "asymmetry": 0.06, "isotope": "75As", "quadrupole_coupling_size_MHz": 26.1, "highest_NQR_line_MHz": 13.1}, "N": {"Vzz_1e21_V_per_m2": 0.99, "asymmetry": 0.08, "isotope": "14N", "quadrupole_coupling_size_MHz": 0.488, "highest_NQR_line_MHz": 0.376}, "I1": {"Vzz_1e21_V_per_m2": 12.1, "asymmetry": 0.78, "Vzz_axis": "at 34° to its shortest bond (to Sr)", "isotope": "127I", "quadrupole_coupling_size_MHz": 201, "highest_NQR_line_MHz": 55.1}, "I2": {"Vzz_1e21_V_per_m2": 11.9, "asymmetry": 0.34, "Vzz_axis": "at 39° to its shortest bond (to Sr)", "isotope": "127I", "quadrupole_coupling_size_MHz": 198, "highest_NQR_line_MHz": 58.1}}}, "ground_state": {"method": "r²SCAN+rVV10", "program": "dft", "energy_above_hull_meV_per_atom": 29, "magnetic_order": "none"}, "notes_on_the_results": {"notes": ["By Löwdin's projections, I1's p orbital along the axis of Vzz holds 1.71 electrons, and the two across it 1.79 each on average; I2's p orbital along the axis of Vzz holds 1.71 electrons, and the two across it 1.79 each on average. These counts move charge from anions to cations, so they compare only between sites with like neighbours, and to about 0.03 electron. In our tests an imbalance of under 0.2 electron followed the gradient poorly.", "Where the asymmetry is near 1, Vzz's sign and axis say little."]}, "run_times": {"this_property": ["r²SCAN+rVV10 single point with electric field gradients (12 atoms, 5×5×5 k-mesh): 17 s on 16 vCPUs (Intel Xeon).", "r²SCAN+rVV10 single point (12 atoms, 5×5×5 k-mesh): 8 s on 16 vCPUs (AMD EPYC).", "Together these used 6.7 vCPU-minutes."]}}